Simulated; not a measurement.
{"formula": "V3Ga", "space_group": "Pm-3n", "property": "relaxed structure and ground state", "method": {"name": "B3LYP", "program": "dft", "in_general": "The crystal is relaxed with density functional theory in a plane-wave PAW code, using B3LYP, a hybrid functional that was fitted to molecules, with a fifth of exact exchange, with spin. DFT starts from a learned potential's guess (PET-MAD or PET-OMat) where that lies near the starting structure, and from the starting structure too where the guess goes far. A few collinear magnetic orders are tried wherever a moment survives, and the relaxation keeps the starting symmetry unless such an order lowers it. All this is at 0 K, for perfectly ordered crystals, without zero-point energy, spin–orbit coupling, a Hubbard U or long-range dispersion forces. Here r²SCAN relaxes each crystal first and searches its magnetic orders. B3LYP then relaxes it again on a coarser k-mesh, and its energy is corrected to the usual mesh by the change that r²SCAN shows between the two. In HSE06, where we tested it, that leaves an error of about 2 meV per atom in an insulator, and up to 20 in a metal. Where both functionals give a crystal no moments and a gap of over 0.15 eV, and r²SCAN shows that the coarser mesh displaces its structure, that is corrected in the same way.", "caveats": ["In a magnetic alloy or element, B3LYP has several states of the d orbitals, and one of lower symmetry may lie below this one. In our tests in HSE06 one did in four of eight such metals, by 0.04 to 0.21 eV per atom. Opposed spins can themselves lower the symmetry and reach such a state, so the difference between the two orders may be off by as much."]}, "notes": ["In a magnetic alloy or element, B3LYP has several states of the d orbitals, and one of lower symmetry may lie below this one. In our tests in HSE06 one did in four of eight such metals, by 0.04 to 0.21 eV per atom. Opposed spins can themselves lower the symmetry and reach such a state, so the difference between the two orders may be off by as much.", "B3LYP began from r²SCAN's result, and ran on a coarser k-mesh. Its energy is corrected to the usual mesh by the change that r²SCAN shows between the two, which in a metal leaves it uncertain by 5 to 20 meV per atom."], "caution": "Some of these results are doubtful; see the notes after them.", "structure": {"cell": {"a": 4.921}, "sites": [["V", "6c", 0.25, 0, 0.5], ["Ga", "2a", 0, 0, 0]], "relaxed_in": "B3LYP", "starting_structure": "a calculated one from the Materials Project", "before_relaxation": {"space_group": "Pm-3n", "cell": {"a": 4.764}, "sites": [["V", "6c", 0.25, 0, 0.5], ["Ga", "2a", 0, 0, 0]]}}, "values": {"volume_Å3_per_atom": 14.89, "density_g_per_cm3": 6.2, "band_gap_eV": 0.0, "magnetic_order": "antiferromagnetic", "net_spin_moment_μB_per_formula_unit": 0.0, "largest_atomic_spin_moment_μB": 1.7}, "notes_on_the_results": {"notes": ["Relaxed V₃Ga: space group Pm-3n, 8 atoms in the primitive cell, 14.89 Å³ per atom, 6.20 g/cm³", "Neighbours: V has 10 V (2 at 2.46 and 8 at 3.01 Å) and 4 Ga at 2.75 Å. Ga has 12 V at 2.75 Å [icosahedron].", "Formation energy: −0.368 eV per atom, from bcc V (space group Im-3m) and α-Ga (space group Cmce).", "Magnetism: antiferromagnetic, with no net moment. Spins are opposed in all of the V–V pairs at 2.46 Å and in half at 3.01 Å. The spins form alternating (111) layers, 1.4 Å apart. The moments within atomic spheres, whose radii are about 0.4 of each atom's shortest bond and so grow with it, are V ±1.69 μB. r²SCAN searched the magnetic orders from 12 collinear starts, and its best with opposed spins was then relaxed in B3LYP, as were parallel spins. In B3LYP it lies 245 meV per V below them, give or take 27 on these k-meshes. In r²SCAN itself, the best order with opposed spins lies 24 meV per V below parallel spins.", "This order shifts atoms by up to 0.03 Å, which is averaged out in the structure above.", "r²SCAN had relaxed the crystal to 13.95 Å³ per atom.", "Band gap (B3LYP): none, so it is a metal."]}, "run_times": {"this_calculation": ["r²SCAN single point, 15 runs (8 atoms): from 5 s (108 k-points, spin-polarised) to 27 s (686 k-points, spin-polarised) on 4 vCPUs (AMD EPYC), summing to 2.5 min.", "r²SCAN single point, 6 runs (spin-polarised): from 7 s (16 atoms, 6×6×6 k-mesh, light settings) to 14 s (16 atoms, 250 k-points, light settings) on 16 vCPUs (AMD EPYC), summing to 65 s.", "r²SCAN relaxation, 3 runs (8 atoms, 500 k-points, spin-polarised): from 7 s (4 steps) to 21 s (8 steps) on 16 vCPUs (AMD EPYC), summing to 35 s.", "r²SCAN single point, 3 runs (8 atoms, 500 k-points, spin-polarised, light settings): 38 s to 2.0 min each on 4 vCPUs (AMD EPYC), summing to 3.7 min.", "r²SCAN single point, 2 runs (spin-polarised): 78 s (8 atoms, 500 k-points, light settings) and 1.8 min (16 atoms, 432 k-points) on 16 vCPUs (AMD EPYC).", "r²SCAN relaxation (16 atoms, 180 k-points, spin-polarised, 6 steps): 3.6 min on 16 vCPUs (AMD EPYC).", "B3LYP single point, 5 runs (8 atoms, 108 k-points, spin-polarised): 69 s to 10 min each on 16 vCPUs (AMD EPYC), summing to 21 min.", "B3LYP relaxation, 2 runs (8 atoms, 108 k-points, spin-polarised): 2.8 min (4 steps) and 7.0 min (5 steps) on 16 vCPUs.", "Together these used 11 vCPU-hours."]}}